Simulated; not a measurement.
{"formula": "NiAl12", "space_group": "Im-3", "property": "electric field gradients and quadrupole couplings", "method": {"name": "r²SCAN", "program": "dft", "known_error": "In our tests on 74 crystals, 83 quadrupole couplings of various elements lay typically 10% from the measured ones, and within 25% four times in five, though small ones can be far off."}, "notes": ["The gradients are for atoms at rest. Vzz is the tensor's principal value of largest size. A coupling is the size of eQVzz/h, for the isotope's tabulated quadrupole moment Q (Stone, IAEA, INDC(NDS)-0833, 2021)."], "values": {"sites": {"Ni": {"Vzz_1e21_V_per_m2": 0.0}, "Al": {"Vzz_1e21_V_per_m2": 0.4, "asymmetry": 0.66, "Vzz_axis": "at 61° to its shortest bond (to Ni)", "isotope": "27Al", "quadrupole_coupling_size_MHz": 1.42, "highest_NQR_line_MHz": 0.399}}}, "structure": {"cell": {"a": 7.445}, "sites": [["Ni", "2a", 0, 0, 0], ["Al", "24g", 0, 0.1874, 0.3066]], "relaxed_in": "r²SCAN", "starting_structure": "a guess, made by putting other elements into another crystal's structure, and relaxing or resizing it with learned potentials"}, "ground_state": {"method": "r²SCAN", "program": "dft", "energy_above_hull_meV_per_atom": 85, "magnetic_order": "none"}, "notes_on_the_results": {"notes": ["By Löwdin's projections, Al's p orbital along the axis of Vzz holds 0.70 electrons, and the two across it 0.71 each on average. These counts move charge from anions to cations, so they compare only between sites with like neighbours, and to about 0.03 electron. In our tests an imbalance of under 0.2 electron followed the gradient poorly."]}, "run_times": {"this_property": ["r²SCAN single point with electric field gradients, 2 runs (13 atoms): 9 s (8×8×8 k-mesh) and 11 s (864 k-points) on 4 vCPUs (AMD EPYC).", "r²SCAN single point (13 atoms, 8×8×8 k-mesh): 8 s on 4 vCPUs (AMD EPYC).", "Together these used 1.9 vCPU-minutes."]}}